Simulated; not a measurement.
{"formula": "BaMoTeO5F2", "space_group": "P2_1/c", "property": "Bader charges", "method": {"name": "r²SCAN, with Bader's analysis of the density", "program": "our DFT code", "known_error": "In our tests on over 100 crystals, our DFT code's and VASP's mean charges of an element differed by 0.01 e in the median, and by about 0.3 e at most, in perchlorates, where our DFT code's match a calculation with all the electrons."}, "notes": ["Sites are numbered by element in the order of the structure's list, and are given only where an element's atoms differ by 0.05 e or more.", "A Bader charge is not an oxidation state: in a salt it's usually smaller, and in an alloy it also counts how the atoms share the space.", "Our own script averages the atoms' charges, and gives any maximum of the density on a bond between two like atoms of a non-metal or metalloid to those atoms.", "The values leave out spin–orbit coupling.", "The remaining notes are on the crystal's structure and ground state.", "In a wide-gap oxide of Ti, V, Nb, Ta, Mo or W, the gap in r²SCAN is typically 0 to 15% below the measured edge of absorption, by our tests."], "values": {"mean_charges_e": {"Ba": 1.74, "Mo": 2.85, "Te": 2.49, "O": -1.1, "F": -0.8}, "charges_of_unlike_sites_e": {"O1": -0.96, "O2": -1.15, "O3": -0.95, "O4": -1.22, "O5": -1.22}, "mean_basin_volumes_Å3": {"Ba": 24.2, "Mo": 8.8, "Te": 17.2, "O": 14.9, "F": 14.2}}, "structure": {"cell": {"a": 5.46, "b": 10.113, "c": 12.326, "beta": 115.94}, "sites": [["Ba", "4e", 0.0822, 0.0411, 0.346], ["Mo", "4e", 0.3833, 0.2383, 0.644], ["Te", "4e", 0.4311, 0.6136, 0.5688], ["O", "4e", 0.2771, 0.1008, 0.1481], ["O", "4e", 0.2874, 0.1634, 0.759], ["O", "4e", 0.2699, 0.7408, 0.765], ["O", "4e", 0.2898, 0.5155, 0.4054], ["O", "4e", 0.4062, 0.2483, 0.9862], ["F", "4e", 0.0099, 0.6718, 0.9746], ["F", "4e", 0.4175, 0.0336, 0.6016]], "relaxed_in": "r²SCAN", "starting_structure": "a measured one from the Crystallography Open Database"}, "ground_state": {"method": "r²SCAN", "program": "our DFT code", "energy_above_hull_meV_per_atom": 0, "magnetic_order": "none"}, "run_times": {"this_property": ["Our DFT code, r²SCAN single point with Bader charges (40 atoms, 72 k-points): 28 s on 16 vCPUs (AMD EPYC)."]}}